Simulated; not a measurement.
{"defect": "a dangling bond on Ge, backed by three O", "passivant": "P in place of the Ge", "place": "3.6 Å into the amorphous GeO₂ from interface 2, Ge(001) under GeO₂", "stack": "GeO₂ on Ge(001)", "series": ["one dangling bond's passivants (at H104, a dangling bond on Ge, backed by three O) in a stack of GeO₂ on Ge(001), by the passivant", "P in place of the Ge on the dangling bonds in a stack of GeO₂ on Ge(001)"], "model": "The clean cell has 193 atoms and is 11.4 × 11.4 Å in the plane. It repeats 18 Å of Ge and 11 Å of amorphous GeO₂, with no vacuum. In the plane the Ge has r²SCAN's lattice constant (a = 5.677 Å). The film is one small, fully bonded network of about 3.6 g/cm³, which stands in for the glass. The channel's atoms with one, two and three bonds to O number 4, 4 and 0 at interface 1, and 1, 4 and 3 at interface 2. The cell is one of 48 networks that were annealed by switching bonds under a model of springs, with six H atoms on chosen sorts of site. The learned potential PET-MAD relaxed the lowest, and r²SCAN chose among eight for a low energy, a clean gap, a small field in the channel and a usual density. The cell was aged until 47 anneals and pushes with PET-MAD proposed nothing that r²SCAN put 0.01 eV lower. r²SCAN then relaxed its atoms and its period. A real interface has many local structures, and this is only one.", "method": "Plane-wave PAW DFT in our DFT code, with waves that fade out about a cutoff of 510 eV and end at 561, the one k-point (¼, ¼, ¼) and 0.01 eV of Gaussian smearing. The meta-GGA r²SCAN and the screened hybrid HSE06 each relaxed all the atoms, at a fixed lattice. The learned potential PET-MAD, which knows no charge, relaxed 11 starts of the bare defect and 14 with the passivant, and proposed their forms. Rough neutral single points, and then the relaxed states' orbitals, suggested which charges could be stable with the Fermi level between about -1.6 and 1.9 eV on HSE06's scale below. No charge past ±4 was tried, nor past ±2 in a cell that differs from the clean one only by an O atom or an added H. r²SCAN relaxed the likeliest forms, and any that were built by rule, with the charge +1, 0 or −1 when bare and +2, +1 or 0 with the passivant. HSE06 relaxed the lowest of them, and further starts. Each charge's lowest state was then solved again with a free spin and a search for lower electronic states. A charge counts only if it stays at the defect, and its periodic images are removed by this study's own solution of Komsa and Pasquarello's model for layered dielectrics. The single points are only of the charges that HSE06 holds. So small a cell can't show a shallow level. A layer's band edges are calculated apart, in the same functional on a k-mesh, and lined up by the potential at its inner atoms. They are the bulk material's, and lack a thin layer's confinement, though a monolayer's are those of the lone sheet. A crystal's have r²SCAN's shift from spin–orbit coupling, which nothing else has, and a glass's lie in the tails of its bands. No energy has vibrations or temperature.", "known_errors": "Against 10 measured activation energies of H₂'s reaction with dangling bonds and of the H's loss, with zero-point terms, HSE06 was 0.35 eV off on average (16% of their size). That missed our marks, but beat predicting no change between like cases. The others' mean misses were: HISS 0.36 eV (17%), r²SCAN 0.39 eV (18%). At the Si and Ge of a channel, its barriers counted from H₂ in the gas were on average 0.33 eV too low (21%), and its energies to free an H atom 0.48 eV too high (18%). Some of the measured barriers count from H₂ dissolved in the oxide, which could move that first error by 0.1 eV (6%) either way. Those are all in Si, SiGe, SiC or SiO₂, and no other material's, passivant's or step's energy was checked. r²SCAN's anharmonic X–H stretches were on average 2.6% from 12 measured ones, some of them on free surfaces. That failed our check, as it did no better between like cases than predicting no change. Against 10 measured levels of dangling bonds at Si and SiC under SiO₂, HSE06 was 0.58 eV off on average (28% of the gap). That failed our check, as it did no better between like cases than predicting no change. On Si its +1/0 levels were on average 0.31 eV too low (28%), and its 0/−1 levels 0.13 eV too high (12%). On SiC those of a C adatom over a second-layer C, which may not be the measured centre, were 2.01 eV too high (62%). Against 46 measured levels of main-group defects in bulk crystals, placed in the middle of such stacks' channels, HSE06 gave a value for 43, and was 0.13 eV off on average (7% of the gap). That missed our marks, but beat predicting no change between like cases. Against 24 measured levels of transition metals placed likewise, HSE06 was 0.18 eV off on average (13% of the gap). That passed our check. Against 9 measured levels in insulators, which are less surely assigned, HSE06 gave a value for 7, and was 0.54 eV off on average (8% of the insulator's calculated gap), mostly too low. That missed our marks, but beat predicting no change between like cases. Against 36 measured valence offsets at insulators, HSE06 was 0.73 eV off on average (36% of their size), mostly too low. That missed our marks, but beat predicting no change between like cases. HSE06's isotropic hyperfine couplings were a median of 22% from 9 measured ones. That missed our marks, but beat predicting no change between like cases. This stack's HSE06 barrier for holes from Ge into amorphous GeO₂, as a mean over its interfaces, is 0.64 eV (16%) under the median of 3 laboratories' measurements, which span 0.9 eV. A 4×4 k-mesh moved r²SCAN's formation energies of seven defects by up to 0.03 eV (about 1%) in a stack on Si that is 12 Å wide, and a Si vacancy's by 0.18 eV (about 5%) in one of 11 Å. The search for forms had one round unless the method says two, and it can miss a lower one, above all in a glass. After one round, a harder search put some charge over 0.1 eV lower in r²SCAN in 18 of 70 random defects, by 0.55 eV on average (19% of those formation energies) and up to 1.3. After two, a third round did so in 8 of 50 others, by 0.47 eV on average (23% of those formation energies) and up to 1.0. A state with fewer than two unpaired electrons had our DFT code's light search for lower electronic states, and its standard one lowered none of 180 such states. In 139 defects, VASP's r²SCAN levels on the same structures differed by 0.02 eV on average (0.8% of the first layer's HSE06 gap). In 73 cases drawn at random, a wider search from another seed found a passivated form over 0.1 eV lower in r²SCAN for 21, by up to 3.44 eV (74% of its binding energy). In 69 cases, VASP's r²SCAN binding energy on the same structures differed by 0.03 eV on average (0.5%).", "notes": ["Bare: In r²SCAN charge 0 lies 0.48 eV lower, by its relaxation alone, once the defect has moved to a site nearby, which isn't counted here.", "Bare: The defect may have further levels in its own layer's wider gap, since a charge whose orbital lies in the bands of Ge can't be kept on it here.", "With the passivant: The defect may have further levels in its own layer's wider gap, since a charge whose orbital lies in the bands of Ge can't be kept on it here.", "With the passivant: At a level outside the gap of Ge, one of the two charges would in time give its carrier to those bands. It stays at the defect here, since this thin cell's gap is wider or its own atoms hold it.", "Bare: In a separate study of the same states, a cell of twice the area moved HSE06's level +1/0 by +0.18 eV (27% of the gap). So the levels aren't converged to better than that."], "conventions": "Edges, levels and orbitals count from each functional's own valence edge of Ge, where that layer comes nearest to the bare defect. A built-in field makes that edge vary with depth, which moves any energy that changes the charge. A binding energy is what it takes to remove the passivant, and a reaction energy is negative where passivation gives energy off. A solid element has its r²SCAN structure, a dense k-mesh, and no spin unless it's Cr, Mn, Fe, Co or Ni. An energy at an edge or at mid-gap has the Fermi level there in Ge, and each defect in its lowest held charge. Atoms keep their numbers in the clean stack, added ones follow those, and z runs across the layers. Each near atom is at its periodic image nearest the defect, so a bond may cross the cell's edge. An IAO charge is an atom's charge in our DFT code's intrinsic atomic orbitals.", "band_edges_eV": {"HSE06": {"Ge": {"valence": 0.0, "conduction": 0.67}, "amorphous GeO₂": {"valence": -3.28, "conduction": 1.91}}, "HISS": {"Ge": {"valence": 0.0, "conduction": 0.93}, "amorphous GeO₂": {"valence": -3.77, "conduction": 2.52}}, "TASK": {"Ge": {"valence": 0.0, "conduction": 0.73}, "amorphous GeO₂": {"valence": -2.87, "conduction": 2.36}}, "r²SCAN": {"Ge": {"valence": 0.0, "conduction": 0.26}, "amorphous GeO₂": {"valence": -2.59, "conduction": 1.35}}, "G₀W₀ from HSE06, in the bulk crystal, on HSE06's scale, with no like correction to the defect's levels": {"known_error": "G₀W₀'s edges aren't shown to be better than the hybrids'.", "Ge": {"valence": -0.51, "conduction": 0.27}}}, "reaction_energy_at_mid-gap_eV": {"exchanging atoms with black P and Ge": {"HSE06": -1.65, "HISS": -1.74, "r²SCAN": -1.47}}, "effect on the gap of Ge": {"bare, it has a deep level in the gap; with the passivant, it is neutral across the gap": ["HSE06", "HISS", "TASK"], "bare, it is neutral across the gap; with the passivant, it is neutral across the gap": ["r²SCAN"]}, "lowest_held_charges_as_the_Fermi_level_rises_through_that_gap": {"bare": {"HSE06": ["+1", "0", "−1"], "HISS": ["+1", "0", "−1"], "TASK": ["0", "−1"], "r²SCAN": ["0"]}, "passivated": {"HSE06": ["0"], "HISS": ["0"], "TASK": ["0"], "r²SCAN": ["0"]}}, "charge_transition_levels_eV": {"bare": {"0/−1": {"HSE06": 0.61, "HISS": 0.89, "TASK": 0.47, "r²SCAN": 0.34}}, "passivated": {"+1/0": {"HSE06": -0.8, "HISS": -0.59, "TASK": -0.84, "r²SCAN": -0.91}}}, "agreement_of_the_functionals": {"all_give_the_reaction_with_the_elements_one_sign": true}, "bare_at_mid-gap_in_HSE06": [{"charge": "0", "net_spin_moment_mu_B": 1, "atoms": [{"atom": "Ge103", "bonds_angstrom": {"O177": 1.748, "O152": 1.766, "O142": 1.787}, "bond_angles_degrees": [100.3, 104.2, 108.4], "iao_charge": 1.24, "iao_charge_in_the_clean_stack": 1.39}], "largest_move_of_a_host_atom_angstrom": {"within 5 Å": 0.06, "beyond": 0.04}, "hirshfeld_spins": {"Ge103": 0.56, "O177": 0.12, "O152": 0.12, "O142": 0.12}, "hyperfine_couplings_MHz": [{"atom": "Ge103", "isotope": "Ge-73", "isotropic": -560.3, "principal_values": [-604.4, -538.3, -538.2]}, {"atom": "O177", "isotope": "O-17", "isotropic": -42.4, "principal_values": [-87.7, -20.4, -18.9]}, {"atom": "O152", "isotope": "O-17", "isotropic": -35.2, "principal_values": [-79.9, -13.6, -12.3]}, {"atom": "O142", "isotope": "O-17", "isotropic": -27.5, "principal_values": [-71.5, -6.0, -4.9]}], "localised_orbitals": [{"eV": -1.38, "spin": "up", "filling": 1.0, "share_on_the_near_atoms": 0.79, "largest_shares": {"Ge103": 0.41, "O177": 0.11, "O152": 0.11, "O142": 0.1}}, {"eV": 1.16, "spin": "down", "filling": 0.0, "share_on_the_near_atoms": 0.74, "largest_shares": {"Ge103": 0.4, "O177": 0.09, "O152": 0.09, "O142": 0.09}}], "included_correction_for_periodic_images_eV": 0.0}], "passivated_in_HSE06": [{"charge": "+1", "net_spin_moment_mu_B": 1, "atoms": [{"atom": "P194", "bonds_angstrom": {"O177": 1.522, "O152": 1.539, "O142": 1.551}, "bond_angles_degrees": [106.8, 109.4, 112.7], "iao_charge": 1.76}], "new_bonds_angstrom": {"O142–P194": 1.55, "O152–P194": 1.54, "O177–P194": 1.52}, "largest_move_of_a_host_atom_angstrom": {"within 5 Å": 0.23, "beyond": 0.17}, "hirshfeld_spins": {"P194": 0.58, "O177": 0.12, "O142": 0.12, "O152": 0.12}, "hyperfine_couplings_MHz": [{"atom": "P194", "isotope": "P-31", "isotropic": 2241.7, "principal_values": [2065.5, 2066.1, 2593.5]}, {"atom": "O177", "isotope": "O-17", "isotropic": -42.9, "principal_values": [-88.2, -21.3, -19.1]}, {"atom": "O152", "isotope": "O-17", "isotropic": -37.5, "principal_values": [-81.9, -16.2, -14.3]}, {"atom": "O142", "isotope": "O-17", "isotropic": -27.6, "principal_values": [-72.4, -6.1, -4.4]}], "localised_orbitals": [{"eV": -3.16, "spin": "up", "filling": 1.0, "share_on_the_near_atoms": 0.41, "largest_shares": {"P194": 0.2, "O177": 0.06, "O152": 0.06, "O142": 0.06}}, {"eV": 0.25, "spin": "down", "filling": 0.0, "share_on_the_near_atoms": 0.95, "largest_shares": {"P194": 0.54, "O152": 0.12, "O177": 0.12, "O142": 0.12}}], "included_correction_for_periodic_images_eV": 0.12}, {"charge": "0", "net_spin_moment_mu_B": 0, "atoms": [{"atom": "P194", "bonds_angstrom": {"O177": 1.61, "O152": 1.629, "O142": 1.645}, "bond_angles_degrees": [95.9, 97.6, 100.8], "iao_charge": 1.27}], "new_bonds_angstrom": {"O142–P194": 1.65, "O152–P194": 1.63, "O177–P194": 1.61}, "largest_move_of_a_host_atom_angstrom": {"within 5 Å": 0.27, "beyond": 0.13}, "localised_orbitals": [{"eV": -1.44, "spin": "both", "filling": 1.0, "share_on_the_near_atoms": 0.8, "largest_shares": {"P194": 0.43, "O177": 0.11, "O152": 0.11, "O142": 0.1}}], "included_correction_for_periodic_images_eV": 0.0, "near_atoms_angstrom": {"P194": [0.0, 0.0, 0.0], "O177": [0.77, -1.32, 0.52], "O152": [0.52, 0.06, -1.54], "O142": [-1.45, -0.71, -0.33], "Ge108": [-2.89, 0.31, -0.33], "Ge114": [1.62, 1.21, -2.25], "Ge130": [1.86, -1.68, 1.84], "O157": [-2.57, 1.74, -1.26], "O159": [-3.14, 0.83, 1.31], "O189": [3.06, 1.17, -1.28], "O169": [3.35, -0.88, 1.41], "O149": [0.79, 3.18, 1.84], "O143": [1.15, -1.27, 3.38], "O191": [-0.84, -3.56, 1.04], "O138": [1.03, 2.83, -2.38], "O166": [0.88, -3.67, -1.37], "O162": [-2.72, -1.74, 2.51]}}], "charges_tried_and_not_held_with_the_passivant": {"HSE06": {"+2": "a hole lay in the stack's own filled states, wholly or in part"}, "r²SCAN": {"+2": "a hole lay in the stack's own filled states, wholly or in part"}}, "run_times": ["r²SCAN relaxation in our DFT code, 9 runs (192 to 193 atoms): 119 to 843 s each on 16 vCPUs (AMD EPYC, Intel Xeon).", "search of the defect's forms with the learned potential PET-MAD, 2 runs (192 atoms): 148 to 373 s each on 16 vCPUs (AMD EPYC, Intel Xeon).", "r²SCAN single point with a search for lower states in our DFT code, 4 runs (192 to 193 atoms): 159 to 1,080 s each on 16 vCPUs (AMD EPYC, Intel Xeon).", "r²SCAN rough single points on the proposed forms in our DFT code, 3 runs (192 atoms): 40 to 146 s each on 16 vCPUs (AMD EPYC, Intel Xeon, Intel Xeon 6975P-C).", "HSE06 relaxation in our DFT code (193 atoms): 317 s on 32 vCPUs (AMD EPYC).", "HSE06 single point with a search for lower states in our DFT code, 4 runs (192 to 193 atoms): 40 to 102 s each on one H200.", "HSE06 relaxation in our DFT code, 3 runs (192 atoms): 18 to 28 s each on one H200.", "HISS single point with a search for lower states in our DFT code, 4 runs (192 to 193 atoms): 60 to 116 s each on one H200.", "TASK single point with a search for lower states in our DFT code, 4 runs (192 to 193 atoms): 150 to 849 s each on 16 vCPUs (AMD EPYC).", "r²SCAN relaxation in our DFT code, 3 runs (192 atoms): 12 to 31 s each on one H100.", "r²SCAN single point with a search for lower states in our DFT code, 2 runs (192 atoms): 13 to 27 s each on one H100.", "HSE06 relaxation in our DFT code, 3 runs (192 atoms): 19 to 44 s each on one H100.", "HSE06 single point with a search for lower states in our DFT code, 2 runs (192 atoms): 44 to 84 s each on one H100.", "HISS single point with a search for lower states in our DFT code, 2 runs (192 atoms): 59 to 96 s each on one H100.", "TASK single point with a search for lower states in our DFT code, 2 runs (192 atoms): 14 to 28 s each on one H100."]}